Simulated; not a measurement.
{"material": "P6/mmm SrAg₅(0001) on P4/mmm SrNb₄O₆(001)", "family": "joints between two conductors", "design": {"substrate": "SrNb4O6", "film": "SrAg5", "fit": 1}, "method": "One abrupt interface between two stoichiometric slabs in vacuum, at 0 K, with the film strained to the substrate. Indices are on the axes of each space group's standard setting. Each crystal was relaxed beforehand in r²SCAN+rVV10 in VASP. The learned potential PET-MAD ranked its faces and endings, and with D3 chose the arrangement, and but for magnetic metals and some other magnets set the film's thinning and inner displacements and each slab's far face, which DFT holds as they are. r²SCAN+rVV10 in our DFT code (PAW, 480 eV, dipole correction) relaxed up to 6 Å on each side of the interface, and the same atoms of each slab alone, for up to three pairs of endings. The values are those of the pair with the highest work of separation less the cost of its two cuts, which is the potential's less what the bare slabs gain in DFT.", "check_against_measurements": {"summary": "The works were compared with published values for 30 pairs. The 6 pairs of solid elements, whose values rest on estimated surface energies, were 0.27 J/m² off (root mean square), but the 24 of a metal on a carbide, nitride or boride, mostly measured as liquid drops and then raised by 28% (the median by which the solid metals' calculated surface energies exceed their liquids' measured surface tensions), were 1.3 J/m² too high on average, and their differences hardly beat predicting none (1.15 against 1.26 J/m²). The work functions of 41 faces, nearly all of elements, were 0.31 eV off, and 0.11 eV too low on average. Works between other compounds, and the distance, are unchecked. About a fifth of the library was added after this comparison: most of its magnets, ordered alloys and semimetals, every crystal of over 24 atoms, and those with Pr, Nd or a noble gas.", "properties": {"work of separation": {"bar": "missed, with an error in a change of 1.18 J/m², against a bar of 0.45 and 1.44 for predicting no change", "least_change_taken_as_resolved": "1.45 J/m²"}, "contact potential": {"bar": "missed, with an error in a change of 0.41 eV, against a bar of 0.30 and 0.82 for predicting no change", "least_change_taken_as_resolved": "0.45 eV"}}}, "warnings": ["Nothing tests how far the two crystals would react in time, or whether this interface could be grown. Other faces, endings or oxygen contents can give very different values."], "caution": "Some of these results are doubtful; see the notes after them.", "substrate": {"formula": "SrNb4O6", "space_group": "P4/mmm", "lattice_lengths_A": [4.162, 4.162, 16.19], "face": "(001)", "cells_in_the_ending": 1, "outer_planes_before_relaxing": "NbO₂, Nb₂O at 2.2 Å", "on_the_relaxed_bare_face": "each element's outermost atom lies at a depth of 0.0 Å for O, 0.1 Å for Nb and 10.2 Å for Sr", "bare_work_function_eV": 2.99}, "film": {"formula": "SrAg5", "space_group": "P6/mmm", "lattice_lengths_A": [5.697, 5.697, 4.548], "face": "(0001)", "cells_in_the_ending": 1, "outer_planes_before_relaxing": "SrAg₂, Ag₃ at 2.3 Å", "on_the_relaxed_bare_face": "each element's outermost atom lies at a depth of 0.0 Å for Ag and 0.2 Å for Sr", "note": "The lattice lengths are the unstrained crystal's, and the bare levels the strained film's.", "bare_work_function_eV": 3.61}, "fit": "3 cells of SrAg₅(0001) on 5 of SrNb₄O₆(001), with [11-20] along [110], in 86.6 Å² and 164 atoms; the film is strained by +3.3% and −0.6% in the plane and −1.0% along its normal", "values": {"work_of_separation_J_per_m2": 1.33, "shortest_distance_across_A": 2.55, "contact_potential_eV": 0.62}, "standard_errors": {}, "definitions": {"work_of_separation_J_per_m2": "The energy to part the interface into two relaxed slabs, with the film still strained.", "shortest_distance_across_A": "The shortest distance between an atom of the substrate and one of the film.", "contact_potential_eV": "The film's work function less the substrate's, on the bare faces that join."}, "search": ["the learned potential PET-MAD, with D3's dispersion, relaxed 32 placings of 4 pairs of endings, and has a work of separation of 1.45 J/m² for this one", "SrNb₄O₆ ends, before relaxing and in one cell of its face, in NbO₂, Nb₂O at 2.2 Å", "SrAg₅ ends, before relaxing and in one cell of its face, in SrAg₂, Ag₃ at 2.3 Å"], "other_endings": ["in the same DFT with SrNb₄O₆ ending in SrO, NbO₂ at 2.0 Å and SrAg₅ ending in Ag₃, SrAg₂ at 2.3 Å, which ranks 0.31 J/m² behind: contact potential +2.57 eV and work of separation 0.99 J/m², with a bare work function of 1.56 eV for SrNb₄O₆, a bare work function of 4.13 eV for SrAg₅ and Ag–O nearest across (its joined cell's furthest atom, of O, moved 0.50 Å)", "in the same DFT with SrAg₅ ending in Ag₃, SrAg₂ at 2.3 Å, which ranks 0.32 J/m² behind: contact potential +1.14 eV and work of separation 1.00 J/m², with a bare work function of 4.13 eV for SrAg₅ and Ag–O nearest across (its joined cell's furthest atom, of Ag, moved 0.25 Å)"], "bonding": "shortest distance across 2.55 Å (Sr–O, the film's atom first); contacts within 1.17 times their covalent radii and 0.7 Å of both atoms' shortest: Sr–O 10.4 per nm² at 2.55–2.65 Å, Ag–Nb 5.8 per nm² at 2.89–3.52 Å", "structure": {"cell_A": [[4.162, 4.162, 0.0], [-12.486, 8.324, 0.0], [0.0, 0.0, 43.2]], "symbols": "Sr O Nb O O O Sr O O Nb Nb Nb O Nb O O O Nb Nb Nb O O Sr O Nb O O O Sr O O Nb Nb Nb O Nb O O O Nb Nb Nb O O Sr O Nb O O O Sr O O Nb Nb Nb O Nb O O O Nb Nb Nb O O Sr O Nb O O O Sr O O Nb Nb Nb O Nb O O O Nb Nb Nb O O Sr O Nb O O O Sr O O Nb Nb Nb O Nb O O O Nb Nb Nb O O Ag Ag Ag Sr Ag Ag Ag Ag Ag Sr Ag Ag Ag Ag Ag Sr Ag Ag Ag Ag Ag Sr Ag Ag Ag Ag Ag Sr Ag Ag Ag Ag Ag Sr Ag Ag Ag Ag Ag Sr Ag Ag Ag Ag Ag Sr Ag Ag Ag Ag Ag Sr Ag Ag", "substrate_atoms": 110, "positions_from_the_learned_potential_A": [[-8.3, 8.33, 7.89], [-6.27, 10.39, 7.54], [-6.24, 10.4, 9.48], [-8.33, 10.41, 9.48], [-6.24, 8.32, 9.48], [-6.25, 10.4, 11.43], [-8.32, 8.33, 11.66], [-8.32, 10.41, 13.37], [-6.24, 8.32, 13.37], [-6.24, 10.41, 13.55], [-8.32, 10.41, 15.5], [-6.24, 8.32, 15.5], [-8.32, 8.32, 15.59], [-6.24, 10.41, 17.65], [-8.32, 10.41, 17.63], [-6.25, 8.33, 17.63], [-8.32, 8.33, 19.64], [-8.32, 10.41, 19.8], [-6.24, 8.33, 19.79], [-6.25, 10.41, 21.75], [-8.34, 10.33, 21.89], [-6.29, 8.32, 21.88], [-4.14, 4.17, 7.89], [-2.11, 6.23, 7.54], [-2.08, 6.24, 9.48], [-4.17, 6.24, 9.48], [-2.07, 4.16, 9.48], [-2.09, 6.24, 11.43], [-4.16, 4.17, 11.66], [-4.16, 6.24, 13.37], [-2.08, 4.16, 13.37], [-2.08, 6.24, 13.55], [-4.16, 6.24, 15.5], [-2.08, 4.16, 15.5], [-4.16, 4.16, 15.59], [-2.08, 6.25, 17.68], [-4.16, 6.24, 17.64], [-2.09, 4.16, 17.63], [-4.16, 4.16, 19.65], [-4.12, 6.25, 19.8], [-2.07, 4.21, 19.78], [-2.07, 6.25, 21.76], [-4.16, 6.18, 21.89], [-2.12, 4.18, 21.88], [-4.14, 8.33, 7.89], [-6.27, 6.23, 7.54], [-6.24, 6.24, 9.48], [-8.33, 6.24, 9.48], [-6.24, 4.16, 9.48], [-6.25, 6.24, 11.43], [-4.16, 8.33, 11.66], [-8.32, 6.24, 13.37], [-6.24, 4.16, 13.37], [-6.24, 6.24, 13.55], [-8.32, 6.24, 15.5], [-6.24, 4.16, 15.5], [-4.16, 8.32, 15.59], [-6.24, 6.25, 17.62], [-8.33, 6.24, 17.63], [-6.24, 4.17, 17.63], [-4.16, 8.32, 19.67], [-8.33, 6.24, 19.79], [-2.08, 8.29, 19.8], [-6.24, 6.24, 21.76], [-8.33, 6.31, 21.86], [-6.18, 4.16, 21.88], [-12.47, 8.33, 7.89], [2.05, 2.06, 7.54], [-10.4, 10.4, 9.48], [-0.0, 2.08, 9.48], [-10.4, 8.32, 9.48], [2.07, 2.07, 11.43], [-12.48, 8.33, 11.66], [0.0, 2.08, 13.37], [-10.41, 8.32, 13.37], [2.08, 2.08, 13.55], [0.0, 2.08, 15.5], [-10.41, 8.32, 15.5], [0.0, 0.0, 15.59], [2.09, 2.09, 17.65], [-0.0, 2.09, 17.61], [-10.4, 8.33, 17.62], [4.16, 4.16, 19.66], [0.03, 2.09, 19.76], [-10.41, 8.31, 19.77], [2.04, 2.08, 21.76], [-0.0, 2.08, 21.81], [-10.34, 8.32, 21.83], [0.02, 4.17, 7.89], [-2.11, 2.06, 7.54], [-2.08, 2.08, 9.48], [-0.0, 6.24, 9.48], [2.09, 4.16, 9.48], [-2.09, 2.07, 11.43], [0.01, 4.17, 11.66], [0.0, 6.24, 13.37], [2.08, 4.16, 13.37], [-2.08, 2.08, 13.55], [0.0, 6.24, 15.5], [2.08, 4.16, 15.5], [0.0, 4.16, 15.59], [-2.09, 2.08, 17.61], [-0.0, 6.25, 17.64], [2.08, 4.17, 17.65], [0.01, 4.17, 19.66], [-0.03, 6.25, 19.81], [2.09, 4.14, 19.83], [-2.04, 2.12, 21.72], [0.02, 6.31, 21.91], [2.11, 4.18, 21.95], [-3.67, 8.91, 35.62], [-5.06, 4.05, 35.66], [-5.75, 6.82, 35.62], [-8.52, 7.52, 33.53], [-6.2, 5.2, 33.4], [-5.29, 8.45, 33.41], [-3.67, 8.9, 31.17], [-5.05, 4.05, 31.17], [-5.75, 6.82, 31.17], [-8.54, 7.47, 28.87], [-6.17, 5.21, 28.95], [-5.31, 8.41, 28.97], [-3.66, 8.88, 26.8], [-5.07, 4.06, 26.62], [-5.54, 6.78, 26.73], [-8.32, 8.29, 23.52], [-6.67, 5.65, 24.56], [-5.03, 8.28, 24.42], [-2.28, 3.36, 35.62], [0.49, 2.66, 35.66], [-0.2, 5.44, 35.62], [-2.97, 6.13, 33.53], [-0.65, 3.81, 33.4], [-3.91, 2.9, 33.41], [-2.28, 3.35, 31.17], [0.5, 2.66, 31.17], [-0.2, 5.43, 31.17], [-2.96, 6.12, 28.88], [-0.68, 3.88, 28.89], [-3.89, 2.86, 28.86], [-2.36, 3.43, 26.57], [0.49, 2.76, 26.7], [-0.28, 5.48, 26.41], [-4.12, 4.1, 23.49], [-0.81, 3.46, 24.33], [-2.74, 6.52, 25.26], [-9.22, 10.29, 35.62], [-6.44, 9.6, 35.66], [-11.3, 8.21, 35.62], [2.58, 4.74, 33.53], [-7.59, 10.75, 33.4], [-10.84, 9.84, 33.41], [-9.22, 10.29, 31.17], [-6.44, 9.6, 31.17], [-11.3, 8.21, 31.17], [2.59, 4.79, 28.89], [-7.64, 10.68, 28.92], [-10.79, 9.91, 28.92], [-9.16, 10.24, 26.59], [-6.46, 9.43, 26.7], [-11.38, 8.23, 26.83], [2.6, 4.39, 24.48], [-6.81, 10.97, 24.55], [-11.03, 9.73, 24.53]], "relaxed_positions_A": [[-8.3, 8.33, 7.89], [-6.27, 10.39, 7.54], [-6.24, 10.4, 9.48], [-8.33, 10.41, 9.48], [-6.24, 8.32, 9.48], [-6.25, 10.4, 11.43], [-8.32, 8.33, 11.66], [-8.32, 10.41, 13.37], [-6.24, 8.32, 13.37], [-6.24, 10.41, 13.55], [-8.32, 10.41, 15.5], [-6.24, 8.32, 15.5], [-8.32, 8.32, 15.59], [-6.24, 10.4, 17.61], [-8.33, 10.4, 17.62], [-6.24, 8.32, 17.62], [-8.33, 8.32, 19.64], [-8.32, 10.41, 19.77], [-6.25, 8.32, 19.76], [-6.26, 10.41, 21.75], [-8.34, 10.33, 21.84], [-6.3, 8.32, 21.84], [-4.14, 4.17, 7.89], [-2.11, 6.23, 7.54], [-2.08, 6.24, 9.48], [-4.17, 6.24, 9.48], [-2.07, 4.16, 9.48], [-2.09, 6.24, 11.43], [-4.16, 4.17, 11.66], [-4.16, 6.24, 13.37], [-2.08, 4.16, 13.37], [-2.08, 6.24, 13.55], [-4.16, 6.24, 15.5], [-2.08, 4.16, 15.5], [-4.16, 4.16, 15.59], [-2.08, 6.25, 17.61], [-4.16, 6.24, 17.62], [-2.08, 4.16, 17.62], [-4.16, 4.16, 19.65], [-4.16, 6.25, 19.77], [-2.08, 4.17, 19.76], [-2.09, 6.25, 21.76], [-4.16, 6.17, 21.85], [-2.14, 4.17, 21.83], [-4.14, 8.33, 7.89], [-6.27, 6.23, 7.54], [-6.24, 6.24, 9.48], [-8.33, 6.24, 9.48], [-6.24, 4.16, 9.48], [-6.25, 6.24, 11.43], [-4.16, 8.33, 11.66], [-8.32, 6.24, 13.37], [-6.24, 4.16, 13.37], [-6.24, 6.24, 13.55], [-8.32, 6.24, 15.5], [-6.24, 4.16, 15.5], [-4.16, 8.32, 15.59], [-6.24, 6.24, 17.62], [-8.33, 6.24, 17.62], [-6.24, 4.16, 17.62], [-4.16, 8.32, 19.66], [-8.32, 6.24, 19.76], [-2.09, 8.32, 19.77], [-6.24, 6.24, 21.76], [-8.33, 6.31, 21.82], [-6.17, 4.15, 21.84], [-12.47, 8.33, 7.89], [2.05, 2.06, 7.54], [-10.4, 10.4, 9.48], [-0.0, 2.08, 9.48], [-10.4, 8.32, 9.48], [2.07, 2.07, 11.43], [-12.48, 8.33, 11.66], [0.0, 2.08, 13.37], [-10.41, 8.32, 13.37], [2.08, 2.08, 13.55], [0.0, 2.08, 15.5], [-10.41, 8.32, 15.5], [0.0, 0.0, 15.59], [2.08, 2.09, 17.61], [-0.0, 2.08, 17.61], [-10.4, 8.32, 17.61], [4.15, 4.16, 19.65], [-0.0, 2.08, 19.74], [-10.42, 8.32, 19.74], [2.03, 2.08, 21.76], [-0.0, 2.07, 21.78], [-10.33, 8.32, 21.79], [0.02, 4.17, 7.89], [-2.11, 2.06, 7.54], [-2.08, 2.08, 9.48], [-0.0, 6.24, 9.48], [2.09, 4.16, 9.48], [-2.09, 2.07, 11.43], [0.01, 4.17, 11.66], [0.0, 6.24, 13.37], [2.08, 4.16, 13.37], [-2.08, 2.08, 13.55], [0.0, 6.24, 15.5], [2.08, 4.16, 15.5], [0.0, 4.16, 15.59], [-2.09, 2.08, 17.62], [-0.0, 6.24, 17.63], [2.08, 4.16, 17.63], [0.0, 4.17, 19.65], [-0.0, 6.24, 19.78], [2.08, 4.16, 19.8], [-2.03, 2.11, 21.74], [0.01, 6.31, 21.86], [2.11, 4.17, 21.9], [-3.66, 8.9, 35.64], [-5.05, 4.04, 35.68], [-5.75, 6.82, 35.64], [-8.51, 7.51, 33.55], [-6.19, 5.19, 33.43], [-5.28, 8.44, 33.43], [-3.66, 8.89, 31.19], [-5.05, 4.04, 31.19], [-5.74, 6.81, 31.19], [-8.54, 7.47, 28.83], [-6.17, 5.21, 28.96], [-5.3, 8.4, 28.99], [-3.65, 8.86, 26.81], [-5.06, 4.04, 26.64], [-5.53, 6.77, 26.73], [-8.32, 8.29, 23.5], [-6.68, 5.66, 24.55], [-5.06, 8.31, 24.44], [-2.28, 3.35, 35.64], [0.5, 2.66, 35.68], [-0.2, 5.43, 35.64], [-2.96, 6.12, 33.55], [-0.64, 3.8, 33.43], [-3.9, 2.9, 33.43], [-2.27, 3.35, 31.19], [0.5, 2.65, 31.19], [-0.19, 5.43, 31.19], [-2.96, 6.11, 28.86], [-0.66, 3.87, 28.9], [-3.9, 2.84, 28.88], [-2.35, 3.39, 26.6], [0.51, 2.74, 26.71], [-0.28, 5.46, 26.43], [-4.13, 4.09, 23.5], [-0.81, 3.44, 24.35], [-2.73, 6.56, 25.21], [-9.21, 10.29, 35.64], [-6.44, 9.59, 35.68], [-11.29, 8.2, 35.64], [2.59, 4.73, 33.55], [-7.58, 10.74, 33.43], [-10.83, 9.83, 33.43], [-9.21, 10.28, 31.19], [-6.43, 9.59, 31.19], [-11.29, 8.2, 31.19], [2.6, 4.77, 28.89], [-7.62, 10.68, 28.94], [-10.79, 9.88, 28.94], [-9.16, 10.24, 26.62], [-6.47, 9.41, 26.72], [-11.38, 8.22, 26.83], [2.63, 4.37, 24.46], [-6.79, 10.94, 24.56], [-11.0, 9.72, 24.54]], "largest_force_eV_per_A": 0.053}, "notes_on_the_results": {"warnings": ["The joined cell has rearranged, moving an atom of Ag in SrAg₅ by 3.1 Å, and another search could end elsewhere."]}, "run_times": ["structure search with the learned potential PET-MAD and D3 (164 atoms): 321 s on 16 vCPUs (Intel Xeon).", "r²SCAN+rVV10 relaxation of a slab in our DFT code, 6 runs (54 to 164 atoms): 44 to 1,985 s each on 16 vCPUs (AMD EPYC, Intel Xeon).", "r²SCAN+rVV10 single point of a slab in our DFT code, 6 runs (54 to 164 atoms): 51 to 928 s each on 16 vCPUs (AMD EPYC, Intel Xeon).", "r²SCAN+rVV10 relaxation of a slab in our DFT code (110 atoms): 978 s on 16 vCPUs (Intel Xeon).", "r²SCAN+rVV10 single point of a slab in our DFT code (110 atoms): 320 s on 16 vCPUs (AMD EPYC)."]}